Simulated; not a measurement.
{"formula": "ZnSe", "space_group": "F-43m", "property": "a dopant's or impurity's charge states, levels and formation energy", "of": {"defect": "interstitial Mg"}, "series": ["Guests between the atoms in ZnSe (F-43m)", "Mg between the atoms in different crystals"], "results": {"r²SCAN": {"method": {"name": "r²SCAN supercell at one k-point, searched from several starting structures in PBEsol, with more supplied afterwards, corrected for its size, and set against HSE06's band edges, with the energies of the states that are stable or nearly so from a larger supercell of 128 atoms", "program": "VASP 6.6.1 for the supercells and the alignment of the band edges, and our DFT code for the host's permittivities, gap in HSE06 and competing phases, with our own scripts for the search, the relaxations and the size correction", "known_error": "As it's run here, against 10 measured levels of interstitials (all in Si or Ge), this method was 0.08 eV off on average, or 7% of the gap (18% at worst), where guessing mid-gap is 27% off. Any that it didn't find in the gap (2) count as at its edge. That passed our mark. The tests of the method as it's run here weren't blind: the calculation, and our rules for which values count, were refined after results on those cases had been seen, though nothing was fitted to them. Formation energies were checked only for 8 interstitial 3d metals in Si, and were 0.43 eV (16%) from measured ones on average, and mostly too low.", "formation_energies": "They are VASP's, all lowered by 0.01 eV, which is our DFT code's difference from it on single points at a charge of +2, each with its own elements. That is because VASP's PAW files here are lighter."}, "values": {"host_band_gap_in_HSE06_eV": 2.42, "stable_charges": [2, 0], "further_charges_may_be_stable": true, "transition_levels": [{"charges": "+2/0", "above_valence_band_eV": 2.0, "below_conduction_band_eV": 0.42}], "formation_energy_with_fermi_level_at_valence_band_top_eV": {"+2": -0.87, "+1": 1.29, "0": 3.13}, "formation_energy_with_fermi_level_in_mid_gap_eV": 1.55, "growth_for_these_energies": {"favours_the_defect": "most", "chemical_potentials_from_elements_at_0_K_eV": {"Mg": -1.24}, "in_equilibrium_with": ["elemental Zn", "solid MgSe from the Materials Project"]}, "capture_of_a_carrier": {"charge_before": 0, "captures": "hole", "zero_phonon_line_eV": 1.83, "relaxation_energy_eV": 0.31, "mean_phonon_energy_meV": 26, "huang_rhys_factor": 11.9, "classical_barrier_to_nonradiative_capture_eV": 1.83, "emission_peak_if_radiative_eV": 1.52, "emission_width_at_300_K_eV": 0.31}}, "bader_charges": {"method": "Bader's partition of r²SCAN's density in our DFT code, on VASP's structures and spins, in units of e. They are usually much smaller than formal charges.", "by_the_cell's_charge": {"+2": {"guest": 1.66, "nearest_neighbours": [{"element": "Zn", "count": 6, "mean_charge": 0.82, "in_the_perfect_crystal": 0.84}, {"element": "Se", "count": 4, "mean_charge": -1.02, "in_the_perfect_crystal": -0.84}]}, "0": {"guest": 1.64, "nearest_neighbours": [{"element": "Zn", "count": 1, "mean_charge": -0.01, "in_the_perfect_crystal": 0.84}, {"element": "Se", "count": 4, "mean_charge": -1.01, "in_the_perfect_crystal": -0.84}]}}}, "second_code": {"method": "Our DFT code repeated the stable states in r²SCAN as single points on VASP's structures and spins, with its own PAW files and its own energies of the elements. It then searched each for a lower electronic state, with the spin free and the atoms held. The structures, the band edges, any change in a larger supercell and any hydrogen-like estimate are taken from the first calculation, so those aren't checked.", "levels_above_valence_band": {"(+2/0)": {"VASP_eV": 2.0, "dft_eV": 2.01, "difference_as_percent_of_the_gap": 0.7}}, "formation_energy_from_the_elements_in_mid_gap": {"VASP_eV": 0.32, "dft_eV": 0.31, "difference_as_percent": -2.8}, "search_by_charge": {"+2": "It found no state more than 0.05 eV lower.", "0": "It found no state more than 0.05 eV lower."}}}, "HSE06": {"method": {"name": "HSE06 supercell at one k-point, with the atoms relaxed from where r²SCAN left them after a search in PBEsol, and from the structures that were supplied afterwards, and corrected for its size, with r²SCAN's changes of energy in a larger supercell of 128 atoms", "program": "Our DFT code, after the semilocal runs in VASP 6.6.1, with our own scripts for the search, the relaxations and the size correction", "known_error": "As it's run here, against 9 measured levels of interstitials (all in Si or Ge), this method was 0.13 eV off on average, or 12% of the gap (28% at worst), where guessing mid-gap is 26% off. Any that it didn't find in the gap (2) count as at its edge. That missed our pass mark, since it lacked over a fifth of the levels. It gave no value for 1 more. The tests of the method as it's run here weren't blind: the calculation, and our rules for which values count, were refined after results on those cases had been seen, though nothing was fitted to them."}, "values": {"host_band_gap_eV": 2.42, "stable_charges": [2, 0], "further_charges_may_be_stable": true, "transition_levels": [{"charges": "+2/0", "above_valence_band_eV": 2.15, "below_conduction_band_eV": 0.27}]}}, "DD-RSH-CAM": {"method": {"name": "DD-RSH-CAM supercell at one k-point, with the atoms relaxed from where r²SCAN left them after a search in PBEsol, and from the structures that were supplied afterwards, and corrected for its size, with r²SCAN's changes of energy in a larger supercell of 128 atoms", "program": "Our DFT code, after the semilocal runs in VASP 6.6.1, with our own scripts for the search, the relaxations and the size correction", "known_error": "As it's run here, against 9 measured levels of interstitials (all in Si or Ge), this method was 0.23 eV off on average, or 20% of the gap (54% at worst), and mostly too high, where guessing mid-gap is 26% off. Any that it didn't find in the gap (2) count as at its edge. That missed our pass mark, since it lacked over a fifth of the levels. It gave no value for 1 more. The tests of the method as it's run here weren't blind: the calculation, and our rules for which values count, were refined after results on those cases had been seen, though nothing was fitted to them."}, "values": {"host_band_gap_eV": 3.08, "stable_charges": [2, 0], "further_charges_may_be_stable": true, "transition_levels": [{"charges": "+2/0", "above_valence_band_eV": 2.6, "below_conduction_band_eV": 0.48}]}}}, "agreement": "The functionals r²SCAN, HSE06 and DD-RSH-CAM agree that this defect can turn positive (a donor level), and that it is stable at a charge of +2 and 0. A level counts here however deep it is, and needn't dope the crystal. Further charges may be stable in each. The one level that can be compared is (+2/0): r²SCAN, HSE06 and DD-RSH-CAM put it 83%, 89% and 84% of the way up their gaps, and differ by 6% of the gap. These results aren't independent: they share the structures that were supplied, the hybrids otherwise start from r²SCAN's structures and spins, or from each other's, and try no other charge, and r²SCAN takes HSE06's band edges.", "formation_energy_from_the_elements_in_mid_gap": {"about": "The guest comes from its element at 0 K, and any atom that it replaces returns to its own, so no compound limits their chemical potentials. The Fermi level is in the middle of HSE06's gap, and each method has its own lowest charge there. The elements have r²SCAN's structures and magnetic orders in each method, but for weak moments and moves worth under 0.05 eV, and any change that r²SCAN found in a larger supercell is added in each. Unless it's noted otherwise, the r²SCAN and rev-vdW-DF2 values are VASP's, shifted by our DFT code's difference from it on single points in r²SCAN. The HSE06 value comes from the same code and supercells as its levels, with no dispersion forces. The rev-vdW-DF2 value comes from single points in VASP on r²SCAN's structures and spins, at each charge within 0.5 eV of the lowest in r²SCAN. HSE06's and rev-vdW-DF2's formation energies haven't been checked against measurements.", "r²SCAN": {"program": "VASP, shifted towards our DFT code", "charge": 2, "energy_eV": 0.31}, "HSE06": {"program": "our DFT code", "charge": 2, "energy_eV": 0.37, "by_charge_with_fermi_level_at_valence_band_top_eV": {"+2": -2.05, "0": 2.25}}, "rev-vdW-DF2": {"program": "VASP, shifted towards our DFT code", "charge": 2, "energy_eV": 0.39}, "agreement": {"on_the_sign": "they agree", "spread_eV": 0.08, "spread_as_percent_of_the_mean_size": 22}}, "explaining_quantities": {"about": "These are for the first supercell, and the charges that came out stable, except those whose energy is only an estimate. Each functional relaxes from the last one's structure, and stops once it's predicted to gain under 8 meV more (16 in r²SCAN, after its first step), so distances may be a few hundredths of an Å off its own minimum, or still the last one's. One k-point can split bonds that should be equal, by as much as 6% for a soft centre in a narrow gap, and so a splitting of that size doesn't show a real distortion. A guest's move off its site may be false too. Orbitals are Kohn–Sham ones at the supercell's one k-point, which misses the band edges, and count from that functional's own valence-band top with no correction for the cell's charge, so they aren't transition levels. The nearest atoms needn't all be bonded.", "host_band_edges_on_r²SCAN's_structure_with_the_mean_potentials_aligned": {"r²SCAN": {"valence_band_top_eV": 0.0, "conduction_band_bottom_eV": 1.86}, "HSE06": {"valence_band_top_eV": -0.34, "conduction_band_bottom_eV": 2.08}}, "host_static_permittivity_in_r²SCAN_principal_values": [9.5, 9.5, 9.5], "r²SCAN": {"moments_and_shares": "within VASP's atomic spheres", "by_charge": {"+2": {"nearest_atoms_Å": {"Se": [2.48, 2.48, 2.49, 2.49], "Zn": [2.99, 3.0, 3.0, 3.0, 3.0, 3.01]}, "largest_move_of_a_host_atom_Å": 0.17, "the_cell's_moment_μB": 0, "highest_filled_orbital": {"eV": -0.17, "percent_on_the_guest": 0}, "lowest_empty_orbital": {"eV": 2.74, "percent_on_the_guest": 2}}, "0": {"nearest_atoms_Å": {"Se": [2.53, 2.58, 2.6, 2.61], "Zn": [2.6]}, "largest_move_of_a_host_atom_Å": 2.58, "the_cell's_moment_μB": 0, "highest_filled_orbital": {"eV": 1.55, "percent_on_the_guest": 1}, "lowest_empty_orbital": {"eV": 2.98, "percent_on_the_guest": 0}}}}, "HSE06": {"moments_and_shares": "Hirshfeld's and Voronoi's, in our DFT code", "by_charge": {"+2": {"nearest_atoms_Å": {"Se": [2.49, 2.49, 2.5, 2.5], "Zn": [2.99, 3.0, 3.0, 3.0, 3.0, 3.0]}, "largest_move_of_a_host_atom_Å": 0.17, "the_cell's_moment_μB": 0, "highest_filled_orbital": {"eV": -0.21, "percent_on_the_guest": 0}, "lowest_empty_orbital": {"eV": 3.33, "percent_on_the_guest": 6}}, "0": {"nearest_atoms_Å": {"Se": [2.51, 2.57, 2.6, 2.61], "Zn": [2.61]}, "largest_move_of_a_host_atom_Å": 2.58, "the_cell's_moment_μB": 0, "highest_filled_orbital": {"eV": 1.85, "percent_on_the_guest": 3}, "lowest_empty_orbital": {"eV": 3.59, "percent_on_the_guest": 2}}}}, "DD-RSH-CAM": {"moments_and_shares": "Hirshfeld's and Voronoi's, in our DFT code", "by_charge": {"+2": {"nearest_atoms_Å": {"Se": [2.47, 2.47, 2.48, 2.48], "Zn": [3.0, 3.0, 3.0, 3.0, 3.0, 3.01]}, "largest_move_of_a_host_atom_Å": 0.17, "the_cell's_moment_μB": 0, "highest_filled_orbital": {"eV": -0.22, "percent_on_the_guest": 0}, "lowest_empty_orbital": {"eV": 3.95, "percent_on_the_guest": 8}}, "0": {"nearest_atoms_Å": {"Se": [2.48, 2.55, 2.58, 2.59], "Zn": [2.61]}, "largest_move_of_a_host_atom_Å": 2.57, "the_cell's_moment_μB": 0, "highest_filled_orbital": {"eV": 2.19, "percent_on_the_guest": 3}, "lowest_empty_orbital": {"eV": 4.23, "percent_on_the_guest": 2}}}}}, "structure": {"host": {"relaxed_in": "r²SCAN", "relaxed_by": "our DFT code", "cell": {"a": 5.667}, "sites": [["Zn", "4a", 0, 0, 0], ["Se", "4c", 0.25, 0.25, 0.25]], "starting_structure": "a measured one from the Crystallography Open Database"}, "defect_in_r²SCAN": {"supercell_vectors_Å": [[-8.5, 0.0, 8.5], [0.0, 8.5, 8.5], [-8.5, 8.5, 0.0]], "the_16_nearest_atoms_from_the_guest_by_charge_Å": {"+2": [["Se", -1.43, 1.43, 1.43], ["Se", 1.43, 1.43, -1.43], ["Se", -1.44, -1.44, -1.44], ["Se", 1.44, -1.44, 1.44], ["Zn", 0.0, -2.99, -0.01], ["Zn", 3.0, 0.01, 0.0], ["Zn", 0.0, 0.01, 3.0], ["Zn", 0.0, 0.01, -3.0], ["Zn", -3.0, 0.01, 0.0], ["Zn", 0.0, 3.01, -0.01], ["Se", -4.26, -1.44, 1.44], ["Se", -1.43, -1.44, 4.27], ["Se", 1.44, 4.27, 1.44], ["Se", -1.43, -4.27, 1.43], ["Se", -1.44, 4.27, -1.44], ["Se", -4.27, 1.44, -1.44]], "0": [["Se", 1.46, 1.44, 1.47], ["Se", -1.44, 1.57, -1.44], ["Zn", -1.48, -1.58, -1.44], ["Se", 1.54, -1.47, -1.51], ["Se", -1.52, -1.48, 1.53], ["Zn", -2.8, 0.01, -2.81], ["Zn", 2.81, 2.82, -0.02], ["Zn", -0.03, 2.83, 2.83], ["Zn", 2.85, -2.84, -0.01], ["Zn", -0.01, -2.85, 2.85], ["Zn", 2.85, -0.02, 2.86], ["Zn", 2.86, 0.02, -2.88], ["Zn", 0.01, 2.88, -2.86], ["Zn", -2.86, 2.88, 0.0], ["Zn", -2.88, 0.02, 2.86], ["Zn", 0.07, -2.89, -2.94]]}}}, "notes": {"on all the methods": ["Charges from +2 to 0 were calculated, in a supercell of 54 atoms whose images lie 12.0 Å apart. There, at one mean-value k-point, away from Γ, VASP relaxed 24 defect structures with PBEsol, and then, with r²SCAN, the best at each charge that the defect held. A relaxation stops, often at its first step in the second functional, once it is predicted to gain under 4 meV more in the first or 8 meV in the second (16 after its first step), and that gain is counted. One that runs out of steps may have up to 50 meV left. The size correction (after Kumagai and Oba) uses a static permittivity of 9.5. Of the structures in PBEsol, 12 began from random places, at a charge of +2. Where PBEsol left other forms near the best there, the lowest few were relaxed in r²SCAN too. Last, two in PBEsol began from the best structure of a nearby charge. That stage found no clearly lower state that is counted. After all that, two more structures were supplied, since other runs of ours suggested a lower state or a further stable charge. At +1 and 0 there were two that we had reached by relaxations, at this charge or others, from a starting structure with the guest in a host atom's place and that atom beside it. Each was relaxed in r²SCAN in the first supercell and, if it was sound there, in the larger one, which decides. That lowered r²SCAN's own state by 0.77 eV at +1 and 2.01 eV at 0. Each form that we had reached so was also tried in PBEsol at any nearby charge where it seemed promising, and only the best were supplied.", "No run was made at a negative charge, since the search stops where PBEsol shows no level of the defect's own for more electrons, so such a state isn't ruled out.", "But for what was supplied, only its likeliest places and some random ones were calculated, so a lower one may have been missed.", "A guest that takes a host atom's site, and leaves that atom between the others, can count as this defect too, but the search often misses such forms. The values aren't compared with those of the two as separate defects, which may cost less.", "At a charge of 0 it has in effect taken one Zn's site in the first supercell, so the atom without a site is the host's.", "Only the nearest neighbours are listed, so longer bonds may be left out.", "Every value leaves out spin–orbit coupling, which in r²SCAN narrows the host's gap by 0.12 eV (7%).", "The host was relaxed with its symmetry kept. On a coarser k-mesh that both codes took, VASP's gap with the supercell's PAW files differs from our DFT code's in HSE06 by −0.020 eV (−0.8%), and in DD-RSH-CAM by −0.033 eV (−1.1%).", "DD-RSH-CAM's share of exact exchange comes from the electronic permittivity in r²SCAN, and wasn't made self-consistent. Fitted to the screening in the random-phase approximation on r²SCAN's bands, its inverse range is 1.23 Å⁻¹.", "The search can still miss a lower structure. In 91 settled defects of a random sample, twelve further random starting structures at each charge that they held lowered the least energy at some Fermi level by over 0.1 eV in 11, in r²SCAN's first supercell. The median of those falls was 0.4 eV (17% of the gap), and the largest 1.9 eV. Counting unstable charges too, 27 of 424 states fell by over 0.1 eV. This record's values include no such further random structures.", "To scale any error here, 0.1 eV is 4.1% of this crystal's gap in HSE06. The tests and other runs of ours that the methods' notes cite mostly used earlier builds of the programs."], "on r²SCAN": ["Aligned by the mean electrostatic potential, HSE06's valence-band top lies 0.34 eV below r²SCAN's, and its conduction-band bottom 0.22 eV above r²SCAN's, whose gap is 1.86 eV with the supercell's settings. Unless it is said below, a deep level stays put while those edges move, so its depth changes by that edge's shift.", "With r²SCAN, VASP also relaxed the states that are stable or nearly so in a larger supercell, of 128 atoms whose images lie 16.0 Å apart, and corrected them likewise. That changed their energies by −0.05 eV at +2, −0.04 eV at +1 and −0.06 eV at 0. The results include those changes, while the structures and the relaxation that follows a capture are the first cell's. Any other charge takes the change of the nearest one that was repeated. Counting from the valence-band top, the first cell alone gave (+2/0) at 2.00 eV.", "The level (+2/0) takes more than one electron at once (negative U), and there the charge +1 lies 0.16 eV higher.", "At a charge of +2, it has 4 Se at 2.48 Å and 6 Zn at 3.00 Å. At a charge of 0, it has 4 Se at 2.53 to 2.61 Å and 1 Zn at 2.60 Å, and one Zn atom has moved 2.6 Å away from it.", "From its element at 0 K, whatever else that would form, it costs 1.24 eV less.", "At a charge of 0 the defect can capture a hole from the valence-band top, which frees 1.83 eV. The atoms then move, by 2.5 amu^½ Å in mass-weighted distance, and give 0.31 eV to phonons, so the emission peaks at 1.52 eV. Of that relaxation, 0.08 eV is the correction for the cell's size, mostly for the ions' polarisation beyond it. The motion and its forces are only those within the cell. By the forces that set off that motion, the phonons' mean energy is 26 meV, and so the Huang–Rhys factor is 12. That makes the band 0.21 eV wide at half its height in the cold, and 0.31 eV at 300 K. The two states' parabolas cross 1.8 eV up, which is the classical barrier to capture without light. Any error in HSE06's gap passes into these energies. This capture is at the level (+1/0), 1.83 eV above the valence-band top and 0.59 eV below the conduction-band bottom. That isn't among the levels above, since the state at a charge of +1 misses being stable by 0.16 eV where it comes nearest. In that state, with one unpaired electron and 45% of the atoms' spin on one Zn, it has 4 Se at 2.48 to 2.59 Å and 1 Zn at 2.73 Å, and one Zn atom has moved 2.6 Å away from it. Stiff modes rule the phonons' mean energy, so the Huang–Rhys factor is a lower bound. In our tests of an earlier version of this method in GaN, emission peaks were 0.15 to 0.9 eV too low, or 4 to 26% of its gap.", "With the Fermi level less than 0.43 eV above the valence-band top its energy is below zero, so it would form until it had pushed the Fermi level back.", "HSE06 often makes so wide a gap too narrow, by a few tenths of an eV or, in the widest, by over 2 eV, so levels may lie further from one edge or both than is given, and one just inside the true gap may be missed. The edges' error also passes into the formation energies of charged states, and of those with a shallow or localised carrier.", "The chemical potentials rest on energies at 0 K in r²SCAN, by our DFT code, of the elements, the host and any competing phases, each relaxed within its symmetry and searched for lower magnetic states in small cells. Those phases were picked from lists of known and predicted crystals by earlier calculations and learned potentials' estimates, so one may have been missed. Unmeasured cells that seem to be only the host with a little of the guest weren't counted."], "on HSE06": ["Our DFT code then relaxed the perfect cell and six of the defect's structures in HSE06, on the same lattice. The perfect cell's atoms hardly moved. The valence-band top is the perfect cell's highest level, moved by HSE06's step from its k-point to the true top, and the gap of 2.4 eV is HSE06's by our DFT code.", "At each structure's end our DFT code searched for a lower electronic state, with the net spin free. The atoms were held in that search, so it can miss a state that is lower only once they have moved. For the states that count it found none more than 0.03 eV lower.", "Last, this hybrid relaxed the defect straight from each supplied structure. At +1 and 0 that gave the state that counts, whose gain on relaxing is from there.", "With r²SCAN, VASP also relaxed the states that are stable or nearly so in a larger supercell, of 128 atoms whose images lie 16.0 Å apart, and corrected them likewise. That changed their energies by −0.05 eV at +2, −0.04 eV at +1 and −0.06 eV at 0. HSE06 wasn't run in that cell, and its energies at those charges are given the same changes. Any other charge takes the change of the nearest one that was repeated.", "As the Fermi level rises through the gap, the defect's charge goes from +2 to 0. (+2/0) lies 2.15 eV above the valence-band top and 0.27 eV below the conduction-band bottom. It takes more than one electron at once (negative U), and there the charge +1 lies 0.18 eV higher. No negative state was found to be stable in the gap.", "Counting from the valence-band top, the study from r²SCAN's energies, in the same gap, has (+2/0) at 2.00 eV.", "At a charge of +2, it has 4 Se at 2.50 Å and 6 Zn at 3.00 Å. At a charge of 0, it has 4 Se at 2.51 to 2.61 Å and 1 Zn at 2.61 Å, and one Zn atom has moved 2.6 Å away from it.", "The defect's own relaxation in HSE06 gained 0.00 eV at +2, 0.01 eV at +1 and 0.01 eV at 0.", "The following capture's numbers are only for information, and aren't settled, since one of its two states isn't counted as stable. At a charge of 0 the defect can capture a hole from the valence-band top, which frees 1.97 eV. The atoms then move, by 2.6 amu^½ Å in mass-weighted distance, and give 0.31 eV to phonons, so the emission peaks at 1.66 eV. Of that relaxation, 0.07 eV is the correction for the cell's size, mostly for the ions' polarisation beyond it. The motion and its forces are only those within the cell. By the forces that set off that motion, the phonons' mean energy is 27 meV, and so the Huang–Rhys factor is 12. That makes the band 0.22 eV wide at half its height in the cold, and 0.31 eV at 300 K. The two states' parabolas cross 2.2 eV up, which is the classical barrier to capture without light. Any error in HSE06's gap passes into these energies. This capture is at the level (+1/0), 1.97 eV above the valence-band top and 0.45 eV below the conduction-band bottom. That isn't among the levels above, since the state at a charge of +1 misses being stable by 0.18 eV where it comes nearest. In that state, with one unpaired electron and 35% of the atoms' spin on one Zn, it has 4 Se at 2.47 to 2.59 Å and 1 Zn at 2.74 Å, and one Zn atom has moved 2.6 Å away from it.", "HSE06 often makes so wide a gap too narrow, by a few tenths of an eV or, in the widest, by over 2 eV, so levels may lie further from one edge or both than is given, and one just inside the true gap may be missed."], "on DD-RSH-CAM": ["Our DFT code then relaxed the perfect cell and seven of the defect's structures in DD-RSH-CAM, on the same lattice. The perfect cell's atoms hardly moved. The valence-band top is the perfect cell's highest level, moved by DD-RSH-CAM's step from its k-point to the true top, and the gap of 3.1 eV is DD-RSH-CAM's by our DFT code. DD-RSH-CAM's share of exact exchange falls from 100% at short range to 16% at long range, which is the inverse of the crystal's electronic permittivity, and is half way between at 0.4 Å.", "At each structure's end our DFT code searched for a lower electronic state, with the net spin free. The atoms were held in that search, so it can miss a state that is lower only once they have moved. For the states that count it found none more than 0.03 eV lower.", "Last, this hybrid relaxed the defect straight from each supplied structure. At +1 and 0 that gave the state that counts, whose gain on relaxing is from there.", "With r²SCAN, VASP also relaxed the states that are stable or nearly so in a larger supercell, of 128 atoms whose images lie 16.0 Å apart, and corrected them likewise. That changed their energies by −0.05 eV at +2, −0.04 eV at +1 and −0.06 eV at 0. DD-RSH-CAM wasn't run in that cell, and its energies at those charges are given the same changes. Any other charge takes the change of the nearest one that was repeated.", "As the Fermi level rises through the gap, the defect's charge goes from +2 to 0. (+2/0) lies 2.60 eV above the valence-band top and 0.48 eV below the conduction-band bottom. It takes more than one electron at once (negative U), and there the charge +1 lies 0.14 eV higher. No negative state was found to be stable in the gap.", "Counting from the valence-band top, the study from r²SCAN's energies, in HSE06's gap of 2.4 eV, has (+2/0) at 2.00 eV. That puts (+2/0) 0.42 eV below HSE06's conduction-band bottom.", "At a charge of +2, it has 4 Se at 2.48 Å and 6 Zn at 3.00 Å. At a charge of 0, it has 4 Se at 2.48 to 2.59 Å and 1 Zn at 2.61 Å, and one Zn atom has moved 2.6 Å away from it.", "The defect's own relaxation in DD-RSH-CAM gained 0.00 eV at +2, 0.03 eV at +1 and 0.03 eV at 0.", "The following capture's numbers are only for information, and aren't settled, since one of its two states isn't counted as stable. At a charge of 0 the defect can capture a hole from the valence-band top, which frees 2.46 eV. The atoms then move, by 2.5 amu^½ Å in mass-weighted distance, and give 0.32 eV to phonons, so the emission peaks at 2.14 eV. Of that relaxation, 0.08 eV is the correction for the cell's size, mostly for the ions' polarisation beyond it. The motion and its forces are only those within the cell. By the forces that set off that motion, the phonons' mean energy is 27 meV, and so the Huang–Rhys factor is 12. That makes the band 0.22 eV wide at half its height in the cold, and 0.32 eV at 300 K. The two states' parabolas cross 3.6 eV up, which is the classical barrier to capture without light. Any error in DD-RSH-CAM's gap passes into these energies. This capture is at the level (+1/0), 2.46 eV above the valence-band top and 0.62 eV below the conduction-band bottom. That isn't among the levels above, since the state at a charge of +1 misses being stable by 0.14 eV where it comes nearest. In that state, with one unpaired electron and 35% of the atoms' spin on one Zn, it has 4 Se at 2.44 to 2.57 Å and 1 Zn at 2.72 Å, and one Zn atom has moved 2.6 Å away from it."]}, "run_times": ["HSE06 single point, with a search for lower states, in our DFT code (54 atoms): 165 s on 8 vCPUs (AMD EPYC).", "HSE06 relaxation, with a search for lower states, in our DFT code, 4 runs (54 to 55 atoms): 67 to 1,542 s each on 8 vCPUs (AMD EPYC, Intel Xeon).", "HSE06 band edges of the host in our DFT code (2 atoms): 4 s on 16 vCPUs (AMD EPYC).", "HSE06 relaxation, with a search for lower states, in our DFT code (55 atoms): 12 s on one H200.", "DD-RSH-CAM single point, with a search for lower states, in our DFT code (54 atoms): 207 s on 8 vCPUs (AMD EPYC).", "DD-RSH-CAM relaxation, with a search for lower states, in our DFT code, 6 runs (54 to 55 atoms): 143 to 1,220 s each on 8 vCPUs (AMD EPYC, Intel Xeon).", "DD-RSH-CAM band edges of the host in our DFT code (2 atoms): 8 s on 16 vCPUs (AMD EPYC).", "HSE06 relaxation, with a search for lower states, in our DFT code, 2 runs (55 atoms): 13 to 15 s each on one H100.", "HSE06 single point, with a search for lower states, in our DFT code (55 atoms): 12 s on one H100.", "DD-RSH-CAM relaxation, with a search for lower states, in our DFT code, 2 runs (55 atoms): 19 to 20 s each on one H100.", "DD-RSH-CAM single point, with a search for lower states, in our DFT code (55 atoms): 16 s on one H100.", "HSE06 single point of a reference in our DFT code (2 atoms): 17 s on 8 vCPUs (AMD EPYC).", "r²SCAN single point, with a search for lower states, in our DFT code, 3 runs (54 to 55 atoms): 35 to 109 s each on 8 vCPUs (AMD EPYC, Intel Xeon).", "r²SCAN single point of a reference in our DFT code (2 atoms): 3 s on 8 vCPUs (AMD EPYC)."]}